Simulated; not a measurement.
{"formula": "RhRuF6", "space_group": "R-3", "property": "band gap", "method": {"name": "HSE06, without phonons or spin–orbit coupling", "program": "dft", "known_error": "In our one test on a magnet of a 4d or 5d metal HSE06's gap was about 2 eV wider than the measured one, and in 44 magnetic insulators of 3d metals it missed by 0.7 eV on average."}, "notes": ["Whether the gap is direct is judged in the zone of the magnetic cell, which is twice as large as the crystal's primitive cell and folds its bands.", "Excitations within a partly filled d shell can absorb light far below this gap.", "An atomic sphere holds only a third to three quarters of a 4d or 5d ion's spin.", "The remaining notes are on the crystal's structure and ground state.", "r²SCAN can choose the wrong magnetic order, or give one to a crystal that really has none."], "caution": "The crystal's structure or ground state is in some doubt; see the notes after the results.", "values": {"band_gap_eV": 2.53, "gap_type": "indirect", "least_direct_gap_eV": 2.65, "sizes_of_the_largest_moments_within_atomic_spheres_μB": {"Ru": 0.66}}, "structure": {"cell": {"a": 4.935, "c": 13.653}, "sites": [["Rh", "3a", 0, 0, 0], ["Ru", "3b", 0, 0, 0.5], ["F", "18f", 0.0048, 0.3414, 0.2508]], "relaxed_in": "r²SCAN", "starting_structure": "a calculated one from the Open Quantum Materials Database"}, "ground_state": {"method": "r²SCAN", "program": "dft", "energy_above_hull_meV_per_atom": 0, "band_gap_eV": 0.77, "magnetic_order": "antiferromagnetic", "kind_of_order_is_decided_in_this_method": false}, "notes_on_the_results": {"notes": ["The remaining notes are on the crystal's structure and ground state.", "The magnetic order is undecided, since the lowest states are too close to rank with confidence.", "The ground state leaves out spin–orbit coupling, which is strong on Ru, and can change or remove the moments, and with them the order and any gap."]}, "run_times": {"this_property": ["HSE06 single point with band energies (16 atoms, 48 k-points, bands at 8 k-points, spin-polarised): 61 s on 16 vCPUs (AMD EPYC)."]}}